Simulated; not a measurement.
{"formula": "ScFe2Ge2", "space_group": "I4/mmm", "property": "magnetic moments under pressure", "method": {"name": "r²SCAN, from cells of slightly less and more volume with the shape and atoms relaxed, at 0 K", "program": "dft", "known_error": "In our tests of r²SCAN on three strongly magnetic metals, the net moment's fall with pressure was within 12% of the measured one in two of them, but three times too small in YFe₂, and in 29 crystals whose d ln m/d ln V was 1 or more, another meta-GGA found no magnetic order in half, and typically differed by a factor of two in the rest."}, "notes": ["The remaining notes are on the crystal's structure and ground state.", "r²SCAN puts the magnetic metals Cr, Fe and Co too low in energy beside many of their compounds, so one that has been made can seem unstable, most of all where that element is among its competing phases.", "r²SCAN can give a metal moments that are too large, or that the real one lacks, and can choose the wrong order."], "structure": {"cell": {"a": 3.767, "c": 10.938}, "sites": [["Sc", "2a", 0, 0, 0], ["Fe", "4d", 0, 0.5, 0.25], ["Ge", "4e", 0, 0, 0.3905]], "relaxed_in": "r²SCAN", "starting_structure": "a calculated one from the Alexandria database"}, "values": {"log_moment_slope_with_log_volume": 0.63, "hydrostatic_bulk_modulus_GPa": 119}, "ground_state": {"method": "r²SCAN", "program": "dft", "energy_above_hull_meV_per_atom": 20, "magnetic_order": "ferromagnetic"}, "notes_on_the_results": {"notes": ["With 2% less and more volume (steps of 0.02 in ln V), and the shape and atoms relaxed, in the same magnetic order, the pressure changes by +2.47 and −2.28 GPa, which is a bulk modulus of 119 GPa. Each 1% of volume changes a by 0.36% and c by 0.28%.", "The integral of the spin density's size, which is 1.24 μB per atom, changes by −1.29% when squeezed and by +1.22% when stretched, so d ln m/d ln V is 0.63. The net moment changes by −0.057 and +0.051 μB per formula unit."]}, "run_times": {"this_property": ["r²SCAN relaxation in a fixed cell, 5 runs (5 atoms, 1,125 k-points, spin-polarised): from 8 s (1 step) to 14 s (3 steps) on 16 vCPUs (AMD EPYC), summing to 54 s."]}}